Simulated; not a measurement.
{"formula": "Y2Mo4O15", "space_group": "P2_1/c", "property": "Bader charges", "method": {"name": "r²SCAN, with Bader's analysis of the density", "program": "our DFT code", "known_error": "In our tests on over 100 crystals, our DFT code's and VASP's mean charges of an element differed by 0.01 e in the median, and by about 0.3 e at most, in perchlorates, where our DFT code's match a calculation with all the electrons."}, "notes": ["Sites are numbered by element in the order of the structure's list, and are given only where an element's atoms differ by 0.05 e or more.", "A Bader charge is not an oxidation state: in a salt it's usually smaller, and in an alloy it also counts how the atoms share the space.", "Our own script averages the atoms' charges, and gives any maximum of the density on a bond between two like atoms of a non-metal or metalloid to those atoms.", "The remaining notes are on the crystal's structure and ground state.", "In a wide-gap oxide of Ti, V, Nb, Ta, Mo or W, the gap in r²SCAN is typically 0 to 15% below the measured edge of absorption, by our tests."], "values": {"mean_charges_e": {"Y": 2.36, "Mo": 2.77, "O": -1.05}, "charges_of_unlike_sites_e": {"O1": -1.1, "O2": -1.0, "O3": -1.01, "O4": -1.12, "O5": -1.06, "O6": -1.02, "O7": -1.08, "O8": -1.06}, "mean_basin_volumes_Å3": {"Y": 12.6, "Mo": 10.7, "O": 17.2}}, "structure": {"cell": {"a": 6.819, "b": 9.604, "c": 10.588, "beta": 105.27}, "sites": [["Y", "4e", 0.2891, 0.023, 0.7246], ["Mo", "4e", 0.1197, 0.0962, 0.1551], ["Mo", "4e", 0.4196, 0.7434, 0.9893], ["O", "2a", 0, 0, 0], ["O", "4e", 0.0523, 0.0292, 0.2913], ["O", "4e", 0.1107, 0.2227, 0.6461], ["O", "4e", 0.2558, 0.6352, 0.3843], ["O", "4e", 0.2815, 0.6528, 0.0821], ["O", "4e", 0.3768, 0.0567, 0.1812], ["O", "4e", 0.3801, 0.168, 0.9006], ["O", "4e", 0.4791, 0.1267, 0.604]], "relaxed_in": "r²SCAN", "starting_structure": "a measured one from the Crystallography Open Database"}, "ground_state": {"method": "r²SCAN", "program": "our DFT code", "energy_above_hull_meV_per_atom": 0, "magnetic_order": "none"}, "notes_on_the_results": {"notes": ["The basins leave out 3% of the cell, where the density is under 0.001 electrons per bohr³."]}, "run_times": {"this_property": ["Our DFT code, r²SCAN single point with Bader charges (42 atoms, 60 k-points): 30 s on 16 vCPUs (AMD EPYC)."]}}